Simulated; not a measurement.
{"formula": "LaScO2Se", "space_group": "Cmcm", "property": "effective masses", "method": {"name": "r²SCAN without spin–orbit coupling or phonons, as the bare bands' conductivity masses, averaged over each edge's carriers at 300 K", "program": "The DFT code and BoltzTraP2 26.3.1", "known_error": "In our tests against HSE06 with spin–orbit coupling, r²SCAN's mean masses were 8% off for the electrons of 12 semiconductors and 13% off for the holes of nine, which were mostly too light."}, "notes": ["A carrier's mass is the harmonic mean over directions.", "The distance to the next band is the least at one k-point, among the states within 0.1 eV of the edge.", "Coordinates of k are in the reciprocal axes of the conventional cell.", "The remaining notes are on the crystal's structure and ground state.", "The gap in r²SCAN is typically 20 to 30% too narrow, by our tests."], "caution": "Some of these results are doubtful; see the notes after them.", "structure": {"cell": {"a": 5.478, "b": 12.254, "c": 5.397}, "sites": [["La", "4c", 0, 0.1125, 0.25], ["Sc", "4c", 0, 0.4316, 0.25], ["O", "8e", 0.2643, 0, 0], ["Se", "4c", 0, 0.7502, 0.25]], "relaxed_in": "r²SCAN", "starting_structure": "a calculated one from the Alexandria database"}, "values": {"electron_mass_mₑ": 1.3, "electron_masses_by_direction_mₑ": {"along a": 0.95, "along c": 1.0, "along b": 4.3}, "electron_density_of_states_mass_mₑ": 2.7, "effective_density_of_conduction_states_at_300_K_per_cm3": 1.1e+20, "conduction_bottom_at": "near k = (0, 0.62, 0)", "distance_to_the_next_conduction_band_eV": 0.02, "hole_mass_mₑ": 0.75, "hole_masses_by_direction_mₑ": {"along a": 0.54, "along c": 0.57, "along b": 2.7}, "hole_density_of_states_mass_mₑ": 3.9, "effective_density_of_valence_states_at_300_K_per_cm3": 1.9e+20, "valence_top_at": "near k = (0.21, 0, 0.2)", "distance_to_the_next_valence_band_eV": 0.0}, "ground_state": {"method": "r²SCAN", "program": "dft", "energy_above_hull_meV_per_atom": 95, "magnetic_order": "none"}, "notes_on_the_results": {"notes": ["HSE06 puts the conduction bottom at zone-boundary point k = (0, 1, 0), so the electrons' masses may differ from these.", "With spin–orbit coupling the valence top is at Γ, so the holes' masses may differ from these."]}, "run_times": {"this_property": ["r²SCAN single point with band energies (10 atoms, 75 k-points, bands at 62 k-points): 16 s on 4 vCPUs (AMD EPYC).", "r²SCAN single point with band energies, 5 runs (10 atoms, 75 k-points): from 7 s (bands at 272 k-points) to 12 s (bands at 320 k-points) on 16 vCPUs (AMD EPYC), summing to 45 s.", "BoltzTraP2, band interpolation and Boltzmann transport (10 atoms, 4 bands, 808 irreducible k-points): 35 s on 4 vCPUs (AMD EPYC).", "Together these used 15 vCPU-minutes."]}}